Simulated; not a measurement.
{"formula": "C8H12N6O7", "space_group": "P2_1", "property": "refractive index and optical absorption", "method": {"name": "r²SCAN+rVV10 by independent particles, moved to HSE06's gap, without excitons, local fields, phonons or spin–orbit coupling", "program": "dft", "known_error": "In our tests on three crystals of molecules or rare-gas atoms the refractive index was 6 to 9% too high, partly because their relaxed cells are denser than the measured ones."}, "notes": ["Local fields, which are strong in a molecule or a molecular ion, would lower the index most along its bonds, and can halve the birefringence, though they hardly changed a carbonate's.", "The onsets rest on HSE06's gap, which is too narrow in such crystals, and leave out excitons, which lower a real edge and so take back much of that error, or reverse it. In our two tests, that gap lay 0.3 and 0.4 eV above the measured edge of absorption.", "Coordinates of k are in the reciprocal axes of the conventional cell.", "The remaining notes are on the crystal's structure and ground state.", "In a crystal of molecules, the gap in r²SCAN+rVV10 was typically 35 to 45% narrower than by G₀W₀ in our tests."], "structure": {"cell": {"a": 9.402, "b": 4.866, "c": 13.391, "beta": 95.24}, "sites": [["C", "2a", 0.0746, 0, 0.3291], ["C", "2a", 0.0824, 0.9601, 0.2272], ["C", "2a", 0.161, 0.8344, 0.3928], ["C", "2a", 0.1708, 0.7666, 0.1889], ["C", "2a", 0.2504, 0.6366, 0.3585], ["C", "2a", 0.2558, 0.6032, 0.2556], ["C", "2a", 0.347, 0.3837, 0.8798], ["C", "2a", 0.355, 0.3935, 0.2166], ["H", "2a", 0.0044, 0.1531, 0.3565], ["H", "2a", 0.1725, 0.742, 0.1086], ["H", "2a", 0.2042, 0.0719, 0.8695], ["H", "2a", 0.2296, 0.2349, 0.9868], ["H", "2a", 0.2532, 0.296, 0.6631], ["H", "2a", 0.3153, 0.5127, 0.4118], ["H", "2a", 0.3637, 0.0387, 0.6925], ["H", "2a", 0.3978, 0.5709, 1.0121], ["H", "2a", 0.4495, 0.5018, 0.76], ["H", "2a", 0.4404, 0.1581, 0.4041], ["H", "2a", 0.48, 0.9388, 0.4871], ["H", "2a", 0.4995, 0.6761, 0.9143], ["O", "2a", 0.0195, 0.1446, 0.0704], ["O", "2a", 0.1017, 0.7644, 0.8064], ["O", "2a", 0.0968, 0.0733, 0.5302], ["O", "2a", 0.221, 0.7015, 0.5565], ["O", "2a", 0.3461, 0.3557, 0.1234], ["O", "2a", 0.4401, 0.2714, 0.2797], ["O", "2a", 0.4383, 0.1225, 0.4757], ["N", "2a", -0.0062, 0.1351, 0.1581], ["N", "2a", 0.1596, 0.8723, 0.5012], ["N", "2a", 0.2456, 0.2276, 0.9133], ["N", "2a", 0.2999, 0.1825, 0.7207], ["N", "2a", 0.3842, 0.3538, 0.7864], ["N", "2a", 0.4134, 0.5746, 0.9383]], "relaxed_in": "r²SCAN+rVV10", "starting_structure": "a measured one from the Crystallography Open Database"}, "values": {"refractive_index_at_long_wavelengths": 1.72, "electronic_permittivity": 2.97, "refractive_index_at_589_nm": 1.77, "refractive_index_at_589_nm_by_polarisation": {"perpendicular to the bc plane": 1.68, "along b": 1.72, "along c": 1.89}, "birefringence_at_long_wavelengths": 0.187, "birefringence_at_589_nm": 0.208, "abbe_number": 21, "onset_of_direct_absorption_at_1_per_μm_eV": 3.58, "onset_above_band_gap_eV": 0.15, "onset_of_direct_absorption_at_10_per_μm_eV": 4.41, "direct_absorption_at_589_nm_per_μm": 0, "efficiency_of_an_ideal_solar_cell_0.5_μm_thick_by_direct_absorption_percent": 0.8}, "ground_state": {"method": "r²SCAN+rVV10", "program": "dft", "energy_above_hull_meV_per_atom": 349, "magnetic_order": "none"}, "notes_on_the_results": {"notes": ["Every transition is moved up by 1.18 eV, which makes the least direct gap 3.44 eV, as in HSE06. That is also its band gap, to within 0.02 eV.", "The transition across r²SCAN+rVV10's least direct gap, at the zone-boundary point k = (0.5, 0, −0.5), is forbidden or nearly so: its Kane energy 2|p|²/m is under 0.01 eV. The first transition at that point whose mean Kane energy is 1 eV or more lies 2.17 eV higher.", "Some polarisation reaches 1 per μm at 3.56 eV, and at 3.76 eV all of them do, a spread of 0.20 eV. The first polarisation lies at 17° from a and the last along b, 90° apart. In between, the strongest absorption falls back to 0.61 per μm, at 3.72 eV.", "Up to 10 eV, the mean ε₂, smoothed by 0.1 eV, has peaks of 2.1 at 4.7 eV, 3.2 at 5.6 eV, 2.2 at 7.6 eV and 1.2 at 8.9 eV.", "The remaining notes are on the crystal's structure and ground state.", "Its volume ends 6% smaller than in the measured structure from which it began. The calculation leaves out thermal and zero-point expansion."]}, "run_times": {"this_property": ["HSE06 single point with band energies (66 atoms, 18 k-points, bands at 7 k-points): 63 s on 32 vCPUs (Intel Xeon).", "r²SCAN+rVV10 single point with independent-particle optics (66 atoms, 30 k-points, 269 bands, k·p interpolation between the k-points): 1.9 min on 16 vCPUs (Intel Xeon).", "r²SCAN+rVV10 single point with independent-particle optics (66 atoms, 30 k-points, 1 k-point for the optics, 84 empty bands): 65 s on 16 vCPUs (Intel Xeon).", "Together these used 81 vCPU-minutes."]}}